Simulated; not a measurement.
{"material": "amorphous Ni₅₄Co₂₇Zr₁₉", "nominal_atomic_percent": {"Co": 27.0, "Ni": 54.0, "Zr": 19.0}, "how_its_cells_were_made": "The learned potential PET-OMat-S 1.0 cooled 6 melts of about 100 atoms (starting temperature 1700 to 2000 K) at 14 to 15 K/ps, with its pressure corrected to DFT's, to 45% of their starting temperature, and then to 300 K in a few ps. VASP, in r²SCAN at one k-point, with collinear spin from a ferromagnetic start, then relaxed each glass's atoms and volume at 0 K. So fast a quench leaves more disorder than a real glass has, and the composition may really crystallise or unmix.", "cell": "Number 1 of 6. One cell's values scatter about the glass's.", "atoms_in_the_cell": {"Co": 26, "Ni": 53, "Zr": 19}, "structure": {"method": "A learned potential's quench, relaxed in r²SCAN by VASP.", "cubic_cell_side_angstrom": 10.778, "positions_angstrom": {"Co": [[2.11, 7.82, 1.34], [3.57, 8.45, 10.4], [3.44, 9.43, 5.44], [6.5, 2.78, 2.04], [2.98, 7.66, 3.88], [1.67, 7.01, 9.84], [2.58, 2.55, 0.13], [3.91, 6.62, 9.0], [2.92, 5.68, 2.65], [4.71, 6.06, 4.18], [0.7, 7.67, 3.1], [3.77, 4.71, 7.45], [8.71, 2.53, 1.18], [1.99, 6.29, 7.6], [5.33, 4.68, 5.87], [9.26, 4.75, 4.6], [3.4, 5.81, 0.41], [10.54, 5.71, 8.93], [1.02, 5.42, 0.93], [5.28, 2.33, 6.14], [0.79, 5.46, 3.7], [10.4, 3.82, 2.2], [0.35, 5.9, 6.0], [1.22, 8.12, 5.64], [8.1, 4.41, 2.5], [4.21, 9.86, 3.0]], "Ni": [[9.66, 6.11, 2.53], [6.87, 3.64, 4.38], [5.53, 8.47, 4.43], [0.56, 1.83, 1.19], [9.88, 4.19, 7.01], [2.63, 5.2, 5.26], [7.87, 9.42, 4.66], [9.28, 4.92, 0.33], [5.93, 1.09, 7.98], [6.66, 9.46, 2.53], [3.84, 0.37, 7.0], [7.62, 4.73, 6.34], [5.71, 10.24, 5.96], [8.8, 0.04, 2.87], [3.67, 0.1, 9.49], [7.79, 2.38, 9.74], [5.82, 5.09, 2.47], [7.09, 0.61, 1.23], [2.82, 2.61, 5.85], [9.75, 7.21, 4.67], [2.0, 4.67, 9.5], [7.8, 10.52, 7.04], [8.86, 2.39, 3.7], [4.63, 1.22, 2.16], [8.97, 6.57, 7.07], [0.21, 1.91, 7.28], [1.02, 0.83, 9.51], [5.92, 7.34, 10.28], [6.05, 3.54, 8.18], [2.37, 1.42, 3.12], [9.49, 0.58, 5.41], [0.07, 0.96, 3.31], [7.28, 0.01, 9.65], [1.92, 9.74, 3.46], [9.35, 0.85, 8.63], [7.01, 8.21, 6.54], [0.11, 10.24, 7.64], [1.92, 3.58, 2.34], [8.2, 6.64, 9.8], [0.7, 9.27, 10.07], [5.27, 9.97, 0.51], [1.4, 4.07, 7.21], [7.52, 6.68, 1.43], [4.22, 3.7, 1.28], [10.39, 9.51, 4.17], [9.5, 8.88, 6.28], [8.85, 8.43, 2.58], [0.19, 7.81, 7.94], [4.06, 0.81, 4.65], [4.31, 4.2, 9.69], [0.21, 9.64, 1.84], [7.62, 8.86, 0.35], [8.34, 4.51, 8.74]], "Zr": [[10.59, 3.13, 9.73], [0.46, 3.08, 4.82], [5.3, 1.78, 10.44], [6.4, 6.15, 8.0], [1.44, 0.29, 5.59], [8.13, 2.32, 6.77], [9.54, 0.18, 0.29], [2.48, 10.65, 0.95], [10.14, 7.52, 0.48], [6.59, 4.66, 0.04], [7.32, 6.61, 4.25], [4.96, 7.57, 1.84], [2.38, 9.16, 8.07], [8.73, 8.82, 8.7], [2.88, 2.3, 8.34], [4.14, 7.23, 6.33], [4.22, 3.33, 3.8], [6.63, 0.92, 4.03], [5.54, 9.32, 8.56]]}}, "density": {"method": "The volume that VASP's r²SCAN gave after the learned potential's quench.", "known_error": "Against 31 measured amorphous metals it was 3% high on average, and its root-mean-square error in a change was 9%.", "g_per_cm3": 8.46}}